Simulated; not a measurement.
{"formula": "Li2Sc2NpS6", "space_group": "C2/m", "property": "orbital make-up of the electronic states", "method": {"name": "r²SCAN, with Löwdin's projections of the states", "program": "our DFT code", "known_error": "In our tests on 61 crystals, our DFT code and VASP agreed within 0.05 eV on a centre and 1 point on a share nine times in ten, but another choice of orbitals often changes a share by 10 to 60% of itself, and typically moves a centre by 0.1 eV, or by 0.3 for an early metal's d and 0.7 for a metal's p."}, "notes": ["Our DFT code projects the states on free atoms' orbitals, made orthogonal by Löwdin's method, and our own script averages over energy, so counts and shares are approximate.", "A shell's centre is the mean energy of the middle 80% of its filled states, over all its element's atoms, and its marks are the means around their 10% and 90% points. Its count includes its share of the bonds, so a formally empty shell has one too.", "In reality the 5f states of Np are much changed by spin–orbit coupling and by correlation, which are left out, so their figures are only a rough guide.", "The shares of the highest filled and the lowest empty state are means over any states that are degenerate with them. Those within 0.3 eV can differ, since a flatter band nearby can outweigh that state.", "The rest of the states lies in shells that aren't named, such as most elements' outer s, or in no orbital, as between the atoms. Most metals' empty p shells aren't projected on, so their neighbours' counts and shares take in part of that weight.", "The d shells of Sc and Np are wide enough to take in part of the neighbours' states, so their weight in the filled states can be too high.", "The remaining notes are on the crystal's structure and ground state.", "A partly filled 5f shell has several states in r²SCAN, and a calculation can end in one that is up to 0.1 eV per atom above the lowest, with another gap and another ranking of the magnetic orders.", "The ground state's moments on neptunium are the spins alone, without the orbital moments that spin–orbit coupling brings. The real moments on neptunium, and their order, may be quite different, or they may vanish.", "r²SCAN puts the filled 5f levels of neptunium too high and the empty ones too low, so the real gap may be much wider than r²SCAN's.", "With spin–orbit coupling a gap in r²SCAN is usually too narrow, so it needn't be nearer the real one than the gap without.", "r²SCAN can choose the wrong magnetic order, or give one to a crystal that really has none."], "values": {"filled_shells": {"Sc 3d": {"electrons_per_atom": 1.6, "centre_eV": null, "lower_mark_eV": null, "upper_mark_eV": -1.2}, "Np 6d": {"electrons_per_atom": 2.4, "centre_eV": null, "lower_mark_eV": null, "upper_mark_eV": -1.7}, "Np 5f": {"electrons_per_atom": 3.9, "centre_eV": -0.53, "lower_mark_eV": -2.0, "upper_mark_eV": -0.1}, "S 3p": {"electrons_per_atom": 4.8, "centre_eV": -2.12, "lower_mark_eV": -3.5, "upper_mark_eV": -0.9}}, "shares_within_0.3_eV_of_the_valence_band_top_percent": {"Np 5f": 79, "S 3p": 18, "Sc 3d": 2, "the rest": 1}, "shares_within_0.3_eV_of_the_conduction_band_bottom_percent": {"Np 5f": 73, "Sc 3d": 15, "S 3p": 9, "Np 6d": 1, "the rest": 3}, "shares_of_the_highest_filled_state_percent": {"Np 5f": 76, "S 3p": 21, "Sc 3d": 1, "the rest": 1}, "shares_of_the_lowest_empty_state_percent": {"Np 5f": 77, "Sc 3d": 15, "S 3p": 4, "the rest": 3}}, "structure": {"cell": {"a": 6.55, "b": 11.402, "c": 6.499, "beta": 109.77}, "sites": [["Li", "4g", 0, 0.1714, 0], ["Sc", "4h", 0, 0.3342, 0.5], ["Np", "2c", 0, 0, 0.5], ["S", "4i", 0.2598, 0, 0.262], ["S", "8j", 0.2468, 0.1741, 0.7369]], "relaxed_in": "r²SCAN", "starting_structure": "a calculated one from the Alexandria database"}, "ground_state": {"method": "r²SCAN", "program": "our DFT code", "energy_above_hull_meV_per_atom": 36, "magnetic_order": "antiferromagnetic"}, "notes_on_the_results": {"notes": ["Part of Sc 3d lies far down, among the s bands, which pull its lower mark down to −8.7 eV, and can pull its centre too, which comes out at −2.60 eV, so neither is given as a value.", "Part of Np 6d lies far down, among the s bands, which pull its lower mark down to −12.0 eV, and can pull its centre too, which comes out at −4.40 eV, so neither is given as a value.", "Energies are from the valence-band top, and states are counted down to −12 eV, or −17 for Sc 3d, Np 6d and S 3p. A shell may have gaps between its marks, so its centre is a mean and needn't be a level. Weight in a distant band can pull a mark far out, and the centre too."]}, "run_times": {"this_property": ["Our DFT code, r²SCAN single point with density of states (22 atoms, 36 k-points, 441-point k-mesh for the density of states, spin-polarised): 2.5 min on 16 vCPUs (Intel Xeon)."]}}